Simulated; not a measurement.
{"formula": "MnB", "space_group": "Pnma", "property": "relaxed structure and ground state", "method": {"name": "optB86b-vdW", "program": "VASP 6.6.1", "in_general": "The crystal is relaxed with density functional theory in VASP, a plane-wave PAW code, using optB86b-vdW, a nonlocal van der Waals functional, with spin. DFT starts from a learned potential's guess (PET-MAD or PET-OMat) where that lies near the starting structure, and from the starting structure too where the guess goes far. A few collinear magnetic orders are tried wherever a moment survives, and the relaxation keeps the starting symmetry unless such an order lowers it. All this is at 0 K, for perfectly ordered crystals, without zero-point energy, spin–orbit coupling or a Hubbard U. VASP gives the energies, forces and stresses, and our own optimiser moves the atoms and the cell, with the stress corrected for the finite cutoff.", "caveats": ["This functional's exchange is a GGA's, which makes a magnetic insulator's gap far too narrow, or closes it. In our test rev-vdW-DF2 gave NiCl₂ 1.0 eV, where HSE06 gave 4.2."]}, "notes": ["This functional's exchange is a GGA's, which makes a magnetic insulator's gap far too narrow, or closes it. In our test rev-vdW-DF2 gave NiCl₂ 1.0 eV, where HSE06 gave 4.2."], "values": {"volume_Å3_per_atom": 8.26, "density_g_per_cm3": 6.61, "formation_energy_eV_per_atom": -0.509, "band_gap_eV": 0.0, "magnetic_order": "ferromagnetic", "net_spin_moment_μB_per_formula_unit": 1.84, "largest_atomic_spin_moment_μB": 1.8}, "structure": {"cell": {"a": 5.421, "b": 2.973, "c": 4.098}, "sites": [["Mn", "4c", 0.1753, 0.25, 0.1226], ["B", "4c", 0.0341, 0.25, 0.6161]], "relaxed_in": "optB86b-vdW", "starting_structure": "a measured one from the Crystallography Open Database", "before_relaxation": {"space_group": "Pnma", "cell": {"a": 5.563, "b": 2.977, "c": 4.147}, "sites": [["Mn", "4c", 0.1759, 0.25, 0.1208], ["B", "4c", 0.0341, 0.25, 0.6128]]}}, "measured": ["Measured at 300 K: a = 5.563 Å, b = 2.977 Å and c = 4.147 Å (Bocarsly et al., Chemistry of Materials, 2019; COD 4003013). The relaxed volume is 3.8% smaller. In the measured cell, the relaxed fractional coordinates put every atom within 0.02 Å of its measured place."], "notes_on_the_results": {"notes": ["Relaxed MnB: space group Pnma, 8 atoms in the primitive cell, 8.26 Å³ per atom, 6.61 g/cm³", "Neighbours: Mn has 7 B at 2.15 to 2.21 Å and 10 Mn at 2.61 to 2.97 Å. B has 2 B at 1.80 Å (111° apart) and 7 Mn at 2.15 to 2.21 Å.", "Formation energy: −0.509 eV per atom, from antiferromagnetic γ-Mn (space group I4/mmm, not its usual form) and α-rhombohedral B (space group R-3m).", "Magnetism: ferromagnetic, with a net moment of 1.84 μB per formula unit (μ₀M = 1.297 T). The moments within atomic spheres, whose radii are about 0.4 of each atom's shortest bond and so grow with it, are Mn 1.80, B −0.06 μB.", "This is the lowest state found from 19 collinear starts. On the structure relaxed from parallel spins, rougher runs with fewer k-points give the states these energies in meV per Mn, by the share of Mn–Mn pairs that are opposed: parallel, 0; none at 2.61 Å, half at 2.66 Å and half at 2.90 Å, +68; 1/4 at 2.61 Å, half at 2.66 Å and 1/4 at 2.90 Å, +82; half at 2.61 Å, half at 2.66 Å and none at 2.90 Å, +103; all at 2.61 Å, none at 2.66 Å and all at 2.90 Å (1.3 μB on Mn), +152. With each relaxed and with the full k-points, the best other state lies 62 meV per Mn higher. The list leaves out further states, from +133 up.", "Band gap (optB86b-vdW): none, so it is a metal. The density of states at the Fermi level, averaged over about 0.1 eV, is 0.51 per eV per atom. Its spin polarisation is 32%, in favour of the majority spin."]}, "run_times": {"this_calculation": ["VASP, optB86b-vdW single point, 16 runs (8 atoms): from 27 s (72 k-points, spin-polarised, light settings) to 2.5 min (660 k-points, spin-polarised) on 16 vCPUs, summing to 18 min.", "VASP, optB86b-vdW single point, 12 runs (spin-polarised): from 1.9 min (16 atoms, 200 k-points, light settings) to 7.6 min (32 atoms, 96 k-points, light settings) on 32 vCPUs, summing to 39 min.", "The learned potential PET-OMat, finite-difference Hessian to precondition DFT's relaxation, 5 runs: from 8 s to 12 s (both of those: 8 atoms) on 4 vCPUs, summing to 52 s.", "VASP, optB86b-vdW relaxation, 2 runs (8 atoms, spin-polarised, 3 steps): 2.6 min (660 k-points) and 4.2 min (280 k-points) on 16 vCPUs.", "VASP, optB86b-vdW relaxation, 3 runs (16 atoms, spin-polarised): from 7.4 min (150 k-points, 4 steps) to 12 min (144 k-points, 5 steps) on 32 vCPUs (AMD EPYC), summing to 30 min.", "VASP, optB86b-vdW single point with band energies (8 atoms, 660 k-points, bands at 290 k-points, spin-polarised): 3.5 min on 16 vCPUs (AMD EPYC).", "Together these used 44 vCPU-hours."]}}